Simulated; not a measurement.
{"title": "First ligand exchange, on hydroxylated α-Al₂O₃(0001), with 15.3 bridging OH per nm²: Al₂Cl₆ binds at O–H and loses Cl as HCl", "sort": "first ligand exchange", "process": "Steps of this sort occur in a precursor's half-cycle of atomic layer deposition. These molecules and this surface are one of many combinations that were calculated for comparison, and need not be a working process.", "equation": "O–H* + Al₂Cl₆ → O–Al₂Cl₅* + HCl", "notation": "A star marks what is bound to the surface.", "surface": "hydroxylated α-Al₂O₃(0001), with 15.3 bridging OH per nm²", "molecules": ["Al₂Cl₆, aluminium trichloride dimer", "HCl, hydrogen chloride"], "series": [{"series": "on several surfaces: Al₂Cl₆ binds at X–H and loses Cl as HCl", "what_changes": "the surface", "here": "hydroxylated α-Al₂O₃(0001), with 15.3 bridging OH per nm²"}, {"series": "on hydroxylated α-Al₂O₃(0001), with 15.3 bridging OH per nm²: M₂Cl₆ binds at O–H and loses Cl as HCl", "what_changes": "the central atom M", "here": "Al"}, {"series": "on hydroxylated α-Al₂O₃(0001), with 15.3 bridging OH per nm²: Al₂L₆ binds at O–H and loses L as HL", "what_changes": "the ligand L", "here": "Cl"}, {"series": "on hydroxylated α-Al₂O₃(0001), with 15.3 bridging OH per nm²: a precursor of Al binds at O–H and loses Cl as HCl", "what_changes": "the rest of the precursor", "here": "Al₂Cl₆"}], "method": {"slab": "The slab was cut from the bulk crystal, with 4 Al–O₃–Al layers, of which the lowest is held. Each outer Al was replaced by three H. Its back is bare and relaxed. The cell has r²SCAN+rVV10's own lattice constants. For this record DFT relaxed all but the 35 held atoms of the slab's 154 (Al₄₉H₂₁O₈₄), in a periodic cell of 12.58 by 12.58 Å at 120° (1.37 nm²) that is 25 Å high. Any DFT that went into making the slab beforehand, as for its lattice constants, was done in our DFT code, another plane-wave PAW code.", "dft": "Plane-wave PAW DFT in VASP 6.6.1, with a cutoff of 500 eV, the Γ point alone, Gaussian smearing of 0.01 eV and a dipole correction. Each gas is one molecule in a box, at the same cutoff. The PAW datasets are VASP's Al, Cl_h, H_GW and O_GW_new, whose projectors are applied in real space on slabs. Structures were converged on r²SCAN+rVV10's own forces, to 0.03 eV/Å unless a doubt says otherwise, by our optimiser, in which a learned potential only chooses the next point. Each energy is then a single point from a fresh start, with its total moment held at a whole number. Where a closed shell on a slab had orbitals that polarise easily, or a narrow gap, a start with opposed moments was tried too, and a triplet if that won, if the gap was narrow or, in r²SCAN+rVV10, if one atom had filled and empty levels close together. A molecule with a small gap was tried at other total moments. Other methods began from r²SCAN+rVV10's moments, and on a slab kept an open shell's total. The lowest state is given, and that search can miss a lower one. The values in HSE06-D3(BJ), rev-vdW-DF2 and RPBE are such single points on r²SCAN+rVV10's structures, and not those methods' own minima or saddles. RPBE has no dispersion term, so can put a state that dispersion binds, as it does a large adsorbed molecule, far too high. Short launches in RPBE start each run, seed its spins, and print the charges of r²SCAN+rVV10's orbitals, which they then hold still. Their energies and forces, of which VASP can warn, aren't used.", "search": "Paths were searched with the potential PET-MAD (PET-MAD-S 1.6, learned from r²SCAN without spin), with D3(BJ) added. From 28 choices of reacting atoms it relaxed 221 poses with the bonds half made, tried to climb from 28 of them to saddles, and drove the bonds from 20 other starts, and found 10 paths, repeats included. The choices were of these sorts: at an OH bonded to two Al, with that group's own hydrogen; at an OH bonded to two Al, with the proton of a neighbour, an OH bonded to two Al; at an OH bonded to two Al, with that group's own hydrogen, from a start that also touches an OH bonded to two Al. A second learned potential made 141 further searches for saddles and relaxed 200 poses of the adsorbed gas. 6 of the lowest paths were then tried in DFT. The record gives one that runs downhill from the gas if there is one, and otherwise the lowest, preferring those without side reactions. Each saddle has a negative curvature in DFT, and was followed down on both sides. A lower path, or another reaction altogether, may exist. Any barrier between the gas and the path's start wasn't searched for in DFT.", "zero_point_terms": "They are harmonic, from the vibrations of 15 atoms at and around the reacting bonds, with all the others held. Each is for r²SCAN+rVV10's own states, and needn't suit a method whose value is between others. DFT's are from central differences of 0.03 Å, which soften the turning of an X–H, so that a free H₂'s or HF's reads up to about 200i cm⁻¹. "}, "known_errors": ["This sort of step missed our check against measurements. Against 4 measured apparent activation energies, of silanes with silica's OH and of water with Al–CH₃, with zero-point terms added, r²SCAN+rVV10 was off by 0.27 eV on average (31% of their mean size), and too low in 2. On the same structures the error was 0.26 eV (30%) in HSE06-D3(BJ), 0.28 eV (33%) in rev-vdW-DF2, 0.48 eV (56%) in RPBE. Of 5 differences over 0.3 eV between those cases, r²SCAN+rVV10 had the right sign in 3, and was off by 0.45 eV (55%) on average. One reference was measured in supercritical CO₂, and one is our slope through two measured rates. No barrier of a metal precursor, or on a nitride, was checked. As a rough test of energies, one molecule's ligand exchanges in r²SCAN+rVV10 released this share of a whole cycle's measured heat, which includes the film's condensation: 72% for Al₂O₃. These checks, and any counts of repeated searches, are from calculations in our DFT code, another code. On our DFT code's structures for 81 cases, VASP's barriers and energies differed from that code's by a mean 0.016 eV in r²SCAN+rVV10 (1.4% of their mean size), by 0.009 eV or less in HSE06-D3(BJ) and RPBE (under 1%), and by 0.031 eV in rev-vdW-DF2 (3%). In the 38 quickest of 64 cases that were repeated whole, r²SCAN+rVV10's values differed by a median 0.013 eV (1%). But three of those searches ended with another path or site, and had values up to fourfold, or 1.5 eV, apart.", "In 97 random steps of this kind, searched with one potential, a second search with twice the tries found a path more than 0.1 eV lower, or one with no barrier, in 16, where barriers averaged 0.9 eV. Three slower ones hadn't ended, and neither search can find a mechanism that wasn't among its routes.", "In our DFT code, a finer k-mesh moved barriers and reaction energies by under 0.01 eV on average (under 1%), and by 0.17 eV at most.", "Energies are electronic ones, extrapolated to no smearing, with no zero-point, thermal or entropy terms and no spin–orbit coupling. They hold for this slab and coverage, and the slab's size wasn't varied for this case."], "doubts": ["Some of these results are doubtful; see the notes after them."], "reacting_bonds": {"site_and_mechanism": "at an OH bonded to two Al, with that group's own hydrogen, from a start that also touches an OH bonded to two Al", "bonds_to_form": ["H141–Cl156", "Al155–O121"], "bonds_to_break": ["O121–H141"], "pairs_that_the_search_drew_together": ["Al155–O114"], "bonds_free_to_break_or_stay": ["Al155–Cl156", "Al155–Cl158"]}, "outcome": "One saddle was found on the path. The path's largest rise is from the path's start to the products apart.", "values": [{"quantity": "barrier", "definition": "The energy of the saddle less that of the path's start.", "eV": {"r²SCAN+rVV10": 1.19, "HSE06-D3(BJ)": 1.21, "rev-vdW-DF2": 1.12, "RPBE": 1.06}, "agreement": "The slab's 3 methods with dispersion span 0.09 eV, or 8% of r²SCAN+rVV10's value.", "zero_point_term_to_add_eV": {"r²SCAN+rVV10": -0.14}}, {"quantity": "saddle's energy from the gas", "definition": "The energy of the saddle less that of the reactants apart. It's negative where the saddle lies below the gas's level.", "eV": {"r²SCAN+rVV10": -2.13, "HSE06-D3(BJ)": -2.38, "rev-vdW-DF2": -2.0, "RPBE": -0.25}, "agreement": "The slab's 3 methods with dispersion agree on the sign, and span 0.38 eV, or 18% of r²SCAN+rVV10's value. RPBE, without dispersion, has the same sign as r²SCAN+rVV10.", "zero_point_term_to_add_eV": {"r²SCAN+rVV10": -0.09}}, {"quantity": "reverse barrier, with further reactions", "definition": "The energy of the saddle less that of the path's end. It isn't that of the equation as written, since other bonds have changed too (in the path's end, O132–H141 formed, and H141–Cl156 parted).", "eV": {"r²SCAN+rVV10": 0.59, "HSE06-D3(BJ)": 0.63, "rev-vdW-DF2": 0.6, "RPBE": 0.66}, "agreement": "The slab's 3 methods with dispersion span 0.04 eV, or 7% of r²SCAN+rVV10's value.", "zero_point_term_to_add_eV": {"r²SCAN+rVV10": -0.05}}, {"quantity": "largest rise", "definition": "Each method's own largest rise from one state to a later one, between the reactants and the products, among the states that it calculated. In r²SCAN+rVV10 it's from the path's start to the products apart.", "eV": {"r²SCAN+rVV10": 1.28, "HSE06-D3(BJ)": 1.28, "rev-vdW-DF2": 1.18, "RPBE": 1.06}, "agreement": "The slab's 3 methods with dispersion span 0.10 eV, or 8% of r²SCAN+rVV10's value.", "zero_point_term_to_add_eV": {"r²SCAN+rVV10": -0.17}}, {"quantity": "adsorption energy", "definition": "The energy of the path's start less that of the reactants apart. It's negative where the gas binds. The value includes a change in the gas, in which Al155–Cl158 parted. Places near the reacting sites were searched, and DFT also began from the lowest pose of a separate search over the whole face.", "eV": {"r²SCAN+rVV10": -3.31, "HSE06-D3(BJ)": -3.59, "rev-vdW-DF2": -3.12, "RPBE": -1.31}, "agreement": "The slab's 3 methods with dispersion agree on the sign, and span 0.47 eV, or 14% of r²SCAN+rVV10's value. RPBE, without dispersion, has the same sign as r²SCAN+rVV10.", "zero_point_term_to_add_eV": {"r²SCAN+rVV10": 0.05}}, {"quantity": "reaction energy", "definition": "The energy of the products apart less that of the reactants apart. It's negative where the step releases energy. The surface after was relaxed from this path's end, and may not be in its lowest form.", "eV": {"r²SCAN+rVV10": -2.03, "HSE06-D3(BJ)": -2.32, "rev-vdW-DF2": -1.94, "RPBE": -0.79}, "agreement": "The slab's 3 methods with dispersion agree on the sign, and span 0.38 eV, or 19% of r²SCAN+rVV10's value. RPBE, without dispersion, has the same sign as r²SCAN+rVV10.", "zero_point_term_to_add_eV": {"r²SCAN+rVV10": -0.12}}, {"quantity": "reaction energy to the lowest product found", "definition": "The same equation's energy, to the lowest product of a separate search over sites and conformers, which a learned potential proposed and DFT relaxed. No path to that product was calculated. This case's series take this value. Its route or site, before it relaxed: at an OH bonded to two Al, with that group's own hydrogen, from a start that also touches an OH bonded to two Al. In it O114 is bonded to H135, Al110 and Al100; O128 is bonded to Al155, Al109 and Al100; Al155 is bonded to O128, Cl157, Cl156 and Cl162; Al159 is bonded to O130, O116, O123, Cl161, Cl160 and Cl162. It's the lower of the two in r²SCAN+rVV10, but in RPBE the product of the plain reaction energy lies lower.", "eV": {"r²SCAN+rVV10": -2.67, "HSE06-D3(BJ)": -2.98, "rev-vdW-DF2": -2.51, "RPBE": -0.69}, "agreement": "The slab's 3 methods with dispersion agree on the sign, and span 0.47 eV, or 18% of r²SCAN+rVV10's value. RPBE, without dispersion, has the same sign as r²SCAN+rVV10."}, {"quantity": "reaction energy before anything leaves, with further reactions", "definition": "The energy of the path's end less that of the reactants apart. It isn't that of the equation as written, since other bonds have changed too (in the path's end, O132–H141 formed, and H141–Cl156 parted).", "eV": {"r²SCAN+rVV10": -2.72, "HSE06-D3(BJ)": -3.01, "rev-vdW-DF2": -2.6, "RPBE": -0.91}, "agreement": "The slab's 3 methods with dispersion agree on the sign, and span 0.41 eV, or 15% of r²SCAN+rVV10's value. RPBE, without dispersion, has the same sign as r²SCAN+rVV10.", "zero_point_term_to_add_eV": {"r²SCAN+rVV10": -0.04}}, {"quantity": "desorption energy of what leaves, with further reactions", "definition": "The energy of the products apart less that of the path's end. It includes the surface's relaxation afterwards, and no barrier to it was searched for. It isn't that of the equation as written, since other bonds have changed too (in the path's end, O132–H141 formed, and H141–Cl156 parted).", "eV": {"r²SCAN+rVV10": 0.69, "HSE06-D3(BJ)": 0.69, "rev-vdW-DF2": 0.66, "RPBE": 0.13}, "agreement": "The slab's 3 methods with dispersion agree on the sign, and span 0.03 eV, or 4% of r²SCAN+rVV10's value. RPBE, without dispersion, has the same sign as r²SCAN+rVV10.", "zero_point_term_to_add_eV": {"r²SCAN+rVV10": -0.08}}], "rate_constants": {"about": "log₁₀ of rates in s⁻¹ over one saddle at one site, by harmonic transition-state theory. Each takes its method's energies, and r²SCAN+rVV10's quantum vibrations of the atoms that the zero-point terms cover, with those under 50 cm⁻¹ raised to that. The spread is that of the methods with dispersion. It isn't the whole error, since tunnelling, other paths, anharmonic motion and the other atoms' entropy are left out. None is given where a barrier is too low for the theory, or from a molecule that the method binds by under 3kT. They haven't been checked against measurements, and aren't rates of growth or etching.", "tables": [{"of": "From the path's start over the saddle. The molecule can desorb instead, so this doesn't rank gases by how readily they react.", "rates": [{"celsius": 100, "log10_per_second": {"r²SCAN+rVV10": -1.2, "HSE06-D3(BJ)": -1.5, "rev-vdW-DF2": -0.2, "RPBE": 0.6}, "spread_in_decades": 1.3}, {"celsius": 200, "log10_per_second": {"r²SCAN+rVV10": 1.9, "HSE06-D3(BJ)": 1.6, "rev-vdW-DF2": 2.6, "RPBE": 3.3}, "spread_in_decades": 1.0}, {"celsius": 300, "log10_per_second": {"r²SCAN+rVV10": 3.9, "HSE06-D3(BJ)": 3.6, "rev-vdW-DF2": 4.5, "RPBE": 5.0}, "spread_in_decades": 0.9}, {"celsius": 400, "log10_per_second": {"r²SCAN+rVV10": 5.3, "HSE06-D3(BJ)": 5.1, "rev-vdW-DF2": 5.8, "RPBE": 6.3}, "spread_in_decades": 0.7}]}]}, "notes": ["HSE06-D3(BJ)'s exact exchange is on VASP's coarser grid (PRECFOCK = Fast). "], "states": {"about": "All of these are r²SCAN+rVV10's, unless a key names another method. An atom's number is its place in the cell, and a bonded neighbour is any atom within about 1.3 times the sum of the covalent radii, which at a saddle can be a mere contact. Energies count from the surface before the step, with any arriving gas far away. An imaginary wavenumber is from DFT's curvature along a direction that the optimiser's model gave, so its size is roughly a lower limit. Stiff vibrations are the harmonic ones above 1300 cm⁻¹, of the atoms around the reacting bonds alone. A slab's gap and edges are those of the whole thin slab at its k-points, surface states and underside included, so they aren't the material's own. Where a molecule has no bound empty level, its LUMO is a state of its box. The dipole is the whole cell's, and is positive where its positive end is on top. Bader's charges are from VASP's smooth valence density, in basins that critic2 found, and in tests lay up to 0.23 e from those of our DFT code (about 6% of Si's, and 10% of H's). ", "in_order": [{"state": "the surface before the step", "is": "a minimum", "lengths_Å": {"O121–H141": 0.96}, "stiff_vibrations_per_cm": [3807, 3870], "bonded_neighbours_Å": {"O114": "H135 0.96, Al110 1.83, Al100 1.94", "O121": "H141 0.96, Al107 1.82, Al100 1.93", "H141": "O121 0.96"}, "bader_charges_e": {"O114": -1.45, "O121": -1.47, "H141": 0.63}, "gap_eV": {"r²SCAN+rVV10": 4.97, "HSE06-D3(BJ)": 5.65}, "band_edges_from_the_vacuum_eV": {"r²SCAN+rVV10": {"highest_filled": -5.57, "lowest_empty": -0.6}, "HSE06-D3(BJ)": {"highest_filled": -6.32, "lowest_empty": -0.67}}, "dipole_e_Å": 0.85}, {"state": "the arriving gas", "is": "a molecule of Al₂Cl₆", "lengths_Å": {"Al155–Cl156": 2.07, "Al155–Cl158": 2.26}, "bonded_neighbours_Å": {"Al155": "Cl156 2.07, Cl157 2.07, Cl162 2.26, Cl158 2.26", "Cl156": "Al155 2.07", "Cl158": "Al159 2.26, Al155 2.26"}, "bader_charges_e": {"Al155": 2.38, "Cl156": -0.78, "Cl158": -0.81}, "homo_lumo_gap_eV": {"r²SCAN+rVV10": 6.91, "HSE06-D3(BJ)": 7.5}}, {"state": "the path's start", "is": "a minimum", "energy_eV": -3.31, "lengths_Å": {"H141–Cl156": 2.76, "Al155–O121": 2.01, "O121–H141": 0.98, "Al155–O114": 1.97, "Al155–Cl156": 2.23, "Al155–Cl158": 5.59}, "stiff_vibrations_per_cm": [3386, 3419], "bonded_neighbours_Å": {"O114": "H135 0.99, Al110 1.90, Al155 1.97, Al100 2.03", "O121": "H141 0.98, Al107 1.93, Al100 2.01, Al155 2.01", "H141": "O121 0.98", "Al155": "O128 1.92, O114 1.97, O121 2.01, Cl157 2.18, Cl156 2.23, Cl162 2.51", "Cl156": "Al155 2.23", "Cl158": "Al159 2.08"}, "bader_charges_e": {"O114": -1.55, "O121": -1.54, "H141": 0.66, "Al155": 2.46, "Cl156": -0.8, "Cl158": -0.79, "sum over the atoms from the gas": 0.04}, "gap_eV": {"r²SCAN+rVV10": 5.21, "HSE06-D3(BJ)": 5.83}, "dipole_e_Å": -1.14, "other_bonds_since_the_reactants": "O128–Al155 formed"}, {"state": "the saddle", "is": "a saddle", "energy_eV": -2.13, "lengths_Å": {"H141–Cl156": 1.37, "Al155–O121": 1.81, "O121–H141": 1.6, "Al155–O114": 1.82, "Al155–Cl156": 2.92, "Al155–Cl158": 5.62}, "angles_deg": {"O121–H141–Cl156": 156, "Al155–Cl156–H141": 49, "H141–O121–Al155": 83, "Cl156–Al155–O121": 72, "Cl158–Al155–O121": 116}, "stiff_vibrations_per_cm": [1850, 3276], "bonded_neighbours_Å": {"O114": "H135 0.99, Al155 1.82, Al110 1.87, Al100 2.19", "O121": "Al155 1.81, Al107 1.86, Al100 2.02", "H141": "Cl156 1.37", "Al155": "O121 1.81, O114 1.82, O128 1.93, Cl157 2.14, Cl162 2.50", "Cl156": "H141 1.37", "Cl158": "Al159 2.08"}, "bader_charges_e": {"O114": -1.56, "O121": -1.59, "H141": 0.42, "Al155": 2.46, "Cl156": -0.48, "Cl158": -0.79}, "gap_eV": {"r²SCAN+rVV10": 5.43, "HSE06-D3(BJ)": 6.26}, "dipole_e_Å": -0.86, "other_bonds_since_the_reactants": "O128–Al155 formed"}, {"state": "the path's end", "is": "a minimum", "energy_eV": -2.72, "lengths_Å": {"H141–Cl156": 1.64, "Al155–O121": 1.76, "O121–H141": 3.33, "Al155–O114": 1.84, "Al155–Cl156": 4.9, "Al155–Cl158": 5.47}, "stiff_vibrations_per_cm": [1425, 3360], "bonded_neighbours_Å": {"O114": "H135 0.99, Al155 1.84, Al110 1.88, Al100 2.31", "O121": "Al155 1.76, Al107 1.81, Al100 1.91", "H141": "O132 1.13, Cl156 1.64", "Al155": "O121 1.76, O114 1.84, O128 1.94, Cl157 2.14, Cl162 2.43", "Cl156": "H141 1.64", "Cl158": "Al159 2.08"}, "bader_charges_e": {"O114": -1.56, "O121": -1.64, "H141": 0.59, "Al155": 2.46, "Cl156": -0.69, "Cl158": -0.79}, "gap_eV": {"r²SCAN+rVV10": 5.15, "HSE06-D3(BJ)": 5.76}, "dipole_e_Å": -1.21, "other_bonds_since_the_reactants": "O128–Al155 and O132–H141 formed"}, {"state": "the surface after the step", "is": "a minimum", "lengths_Å": {"Al155–O121": 1.75, "Al155–O114": 1.83, "Al155–Cl158": 5.54}, "stiff_vibrations_per_cm": [3368], "bonded_neighbours_Å": {"O114": "H135 0.99, Al155 1.83, Al110 1.88, Al100 2.35", "O121": "Al155 1.75, Al107 1.81, Al100 1.91", "Al155": "O121 1.75, O114 1.83, O128 1.91, Cl157 2.13, Cl162 2.53", "Cl158": "Al159 2.08"}, "bader_charges_e": {"O114": -1.56, "O121": -1.64, "Al155": 2.46, "Cl158": -0.8}, "gap_eV": {"r²SCAN+rVV10": 5.42, "HSE06-D3(BJ)": 6.26}, "band_edges_from_the_vacuum_eV": {"r²SCAN+rVV10": {"highest_filled": -7.65, "lowest_empty": -2.23}, "HSE06-D3(BJ)": {"highest_filled": -8.46, "lowest_empty": -2.2}}, "dipole_e_Å": -0.74, "other_bonds_since_the_reactants": "O128–Al155 formed, and Al100–O114 parted"}, {"state": "the leaving gas", "is": "a molecule of HCl", "lengths_Å": {"H141–Cl156": 1.28}, "stiff_vibrations_per_cm": [2973], "bonded_neighbours_Å": {"H141": "Cl156 1.28", "Cl156": "H141 1.28"}, "bader_charges_e": {"H141": 0.3, "Cl156": -0.3}, "homo_lumo_gap_eV": {"r²SCAN+rVV10": 7.8, "HSE06-D3(BJ)": 8.31}}]}, "structures": {"about": "Positions in Å of the reacting groups and the atoms that hold them, with the vacuum along +z. The slab is periodic in its plane, so two bonded atoms may be printed a cell apart. The minima and saddles are r²SCAN+rVV10's.", "the path's start": "Al100 1.80 5.23 11.19; Al107 -0.90 4.66 11.71; Al110 2.69 7.82 11.72; O114 1.55 6.62 12.64; O121 0.76 4.33 12.65; O128 3.17 4.74 12.60; O132 -0.46 1.45 12.67; H135 0.64 6.99 12.67; H141 1.08 3.41 12.64; Al155 1.95 5.24 13.99; Cl156 2.13 3.37 15.19; Cl157 3.20 6.51 15.24; Cl158 -0.82 7.25 18.42; Al159 -0.90 7.51 16.35; Cl160 0.17 9.22 15.65; Cl161 -2.93 7.53 15.60; Cl162 -0.12 5.68 15.35", "the saddle": "Al100 1.77 5.17 11.19; Al107 -0.86 4.67 11.77; Al110 2.71 7.85 11.71; O114 1.53 6.76 12.68; O121 0.71 4.39 12.72; O128 3.12 4.74 12.62; O132 -0.40 1.52 12.59; H135 0.64 7.18 12.66; H141 0.81 3.30 13.89; Al155 1.75 5.36 13.83; Cl156 1.15 2.82 15.13; Cl157 3.13 5.87 15.39; Cl158 -0.78 7.36 18.44; Al159 -0.90 7.63 16.37; Cl160 0.23 9.29 15.65; Cl161 -2.94 7.71 15.65; Cl162 -0.18 5.78 15.36", "the path's end": "Al100 1.77 5.14 11.16; Al107 -0.84 4.66 11.76; Al110 2.69 7.83 11.74; O114 1.56 6.76 12.80; O121 0.75 4.36 12.58; O128 3.13 4.74 12.56; O132 -0.29 1.56 12.63; H135 0.66 7.16 12.77; H141 -0.68 1.56 13.69; Al155 1.71 5.21 13.78; Cl156 -1.41 1.68 15.14; Cl157 3.05 5.18 15.44; Cl158 -0.72 6.82 18.41; Al159 -0.77 7.13 16.36; Cl160 0.50 8.68 15.64; Cl161 -2.78 7.39 15.60; Cl162 -0.19 5.24 15.31"}, "notes_on_the_results": {"doubts": ["By the path's end, O132–H141 formed, and H141–Cl156 parted too. The equation doesn't show that, and the energies include it.", "One of the potential's lowest adsorbed complexes reacted as DFT relaxed it, by this step or another, so there may be a way with no barrier, or a deeper well before the saddle.", "The path starts where Al155–Cl158 parted already. No path up to there was converged, so a higher saddle may come first.", "This path's product lies 0.6 eV above the lowest that was found in r²SCAN+rVV10, so the rise to it is this path's alone, and the step's may be far lower."]}, "run_times": ["search for the step's paths with the learned potential PET-MAD and D3(BJ) (162 atoms): 9,580 s on 16 vCPUs (AMD EPYC).", "first guesses at the step's saddles with the learned potential PET-MAD and D3(BJ) (162 atoms): 570 s on 16 vCPUs (AMD EPYC).", "searches for saddles and their ends with a learned potential, and not DFT, 3 runs (162 atoms): 24 to 383 s each on one shared H100.", "turning groups about their bonds, with no energies: 3 s on 4 vCPUs (AMD EPYC).", "relaxations with a learned potential, and not DFT, 2 runs (160 to 162 atoms): 29 to 45 s each on one shared H100.", "checks of the proposed structures with the learned potential PET-MAD and D3(BJ), 2 runs (162 atoms): 37 to 1,906 s each on 8 vCPUs (AMD EPYC, Intel Xeon).", "r²SCAN+rVV10 relaxation in VASP, with the learned potential PET-MAD choosing the steps, 9 runs (154 to 162 atoms): 434 to 2,669 s each on 32 vCPUs (AMD EPYC, Intel Xeon).", "r²SCAN+rVV10 single point in VASP, after a rough start in RPBE, 12 runs (154 to 162 atoms): 212 to 584 s each on 32 vCPUs (AMD EPYC, Intel Xeon).", "r²SCAN+rVV10 relaxation of a molecule in VASP, with the learned potential PET-MAD choosing the steps, 2 runs (2 to 8 atoms): 54 to 113 s each on 8 vCPUs (Intel Xeon).", "r²SCAN+rVV10 single point of a molecule in VASP, after a rough start in RPBE, 2 runs (2 to 8 atoms): 114 to 121 s each on 8 vCPUs (AMD EPYC, Intel Xeon).", "r²SCAN+rVV10 search for saddles and their ends in VASP, with the learned potential PET-MAD choosing the steps, 3 runs (162 atoms): 7,589 to 12,966 s each on 32 vCPUs (AMD EPYC).", "search for the lowest product with the learned potential PET-MAD and D3(BJ) (162 atoms): 882 s on 16 vCPUs (AMD EPYC).", "relaxations with the learned potential PET-MAD and D3(BJ) (160 atoms): 407 s on 16 vCPUs (AMD EPYC).", "rev-vdW-DF2 single point in VASP, after a rough start in RPBE, 6 runs (154 to 162 atoms): 200 to 347 s each on 16 vCPUs (AMD EPYC).", "RPBE single point in VASP, after a rough start in RPBE, 6 runs (154 to 162 atoms): 195 to 301 s each on 16 vCPUs (AMD EPYC, Intel Xeon).", "HSE06-D3(BJ) single point in VASP, after a rough start in RPBE, 6 runs (154 to 162 atoms): 587 to 951 s each on 32 vCPUs (AMD EPYC, Intel Xeon).", "rev-vdW-DF2 single point of a molecule in VASP, after a rough start in RPBE, 2 runs (2 to 8 atoms): 33 to 101 s each on 8 vCPUs (AMD EPYC).", "RPBE single point of a molecule in VASP, after a rough start in RPBE, 2 runs (2 to 8 atoms): 22 to 31 s each on 8 vCPUs (AMD EPYC).", "HSE06-D3(BJ) single point of a molecule in VASP, after a rough start in RPBE, 2 runs (2 to 8 atoms): 23 to 51 s each on 8 vCPUs (AMD EPYC).", "r²SCAN+rVV10 force constants by finite differences in VASP, 5 runs (154 to 162 atoms): 3,242 to 15,674 s each on 32 vCPUs (AMD EPYC, Intel Xeon).", "r²SCAN+rVV10 force constants by finite differences in VASP, 2 runs (2 to 8 atoms): 246 to 2,156 s each on 8 vCPUs (AMD EPYC, Intel Xeon)."]}